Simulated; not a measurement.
{"formula": "Cs3RbMn2Br9", "space_group": "P-3m1", "property": "relaxed structure and formation energy", "method": {"name": "r²SCAN+U+rVV10 (U = 1.7 eV on Mn)", "program": "dft", "known_error": "On oxides and halides with a U in our tests, it missed measured formation enthalpies by 0.03 eV per atom and volumes by 2% on average. Its competing phases and elements may have used any of our builds. Put on one zero, their energies agreed within 0.13 meV per atom in nine of ten, but about one magnetic run in fifty ended in another state."}, "notes": ["A learned potential took the relaxation's first steps, and DFT finished it. No distortion of lower symmetry was looked for, except any that an order of spins or orbitals brings, so the crystal may be unstable against one.", "The hull is built from a list of measured and predicted phases of these elements, in the same method. Most of those were relaxed by a learned potential and then loosely by DFT, which in a few left the potential's cell as it was.", "The energies of the metals with a U, and of O₂, F₂ and Cl₂, each have a shift that is fitted to measured formation enthalpies.", "The states at the Fermi level are averaged over about 0.1 eV.", "A label such as Cs1 counts that element's sites, in the structure's order.", "The formation energy is relative to bcc Cs, bcc Rb, Mn's fitted energy and solid Br₂.", "Our list of phases has no other structure of this formula, so none was compared.", "r²SCAN+U+rVV10 can choose the wrong magnetic order, or give one to a crystal that really has none."], "caution": "Some of these results are doubtful; see the notes after them.", "values": {"formation_energy_eV_per_atom": -1.589, "energy_above_hull_meV_per_atom": 55, "band_gap_eV": 0.0, "states_at_fermi_level_per_eV_per_atom": 0.17, "unenhanced_sommerfeld_coefficient_mJ_per_K2_per_mol_of_atoms": 0.39, "density_g_per_cm3": 4.06, "volume_Å3_per_atom": 35.8, "magnetic_order": "ferromagnetic", "kind_of_order_is_decided_in_this_method": false, "net_moment_μB_per_formula_unit": 9.0, "dimensions_of_bonding": 3, "is_polar": false, "nearest_neighbours_Å": {"Mn–Br": 2.55, "Rb–Br": 3.25, "Cs–Br": 3.74}, "neighbours": {"Cs1": "12 Br (6 at 3.77 and 6 at 3.81 Å) [CsBr₁₂ cuboctahedron]", "Cs2": "9 Br (3 at 3.74 and 6 at 3.81 Å)", "Rb": "6 Br at 3.25 Å", "Mn": "6 Br (3 at 2.55 and 3 at 2.73 Å) [MnBr₆ octahedron]", "Br1": "2 Mn at 2.73 Å (180° apart) and 4 Cs (2 at 3.74 and 2 at 3.81 Å)", "Br2": "1 Mn at 2.55 Å, 1 Rb at 3.25 Å and 3 Cs (1 at 3.77 and 2 at 3.81 Å)"}, "lowest_mixture_of_other_formulas": [{"formula": "CsMnBr3", "space_group": "P6_3/mmc", "share_of_atoms": 0.667, "formation_energy_eV_per_atom": -1.643, "structure_is_from": "the Materials Project"}, {"formula": "CsBr3", "space_group": "Pnma", "share_of_atoms": 0.133, "formation_energy_eV_per_atom": -1.102, "structure_is_from": "the Materials Project"}, {"formula": "RbBr", "space_group": "Pm-3m", "share_of_atoms": 0.133, "formation_energy_eV_per_atom": -1.985, "structure_is_from": "the Materials Project"}, {"formula": "CsBr", "space_group": "Pm-3m", "share_of_atoms": 0.067, "formation_energy_eV_per_atom": -2.06, "structure_is_from": "the Materials Project"}], "energy_above_that_mixture_meV_per_atom": 55}, "structure": {"cell": {"a": 7.618, "c": 10.686}, "sites": [["Cs", "1a", 0, 0, 0], ["Cs", "2d", "1/3", "2/3", 0.2829], ["Rb", "1b", 0, 0, 0.5], ["Mn", "2d", "1/3", "2/3", 0.8482], ["Br", "3e", 0.5, 0, 0], ["Br", "6i", 0.1716, 0.8284, 0.7182]], "relaxed_in": "r²SCAN+U+rVV10 (U = 1.7 eV on Mn)", "before_relaxation": {"source": "a calculated one from the Alexandria database", "space_group": "P-3m1", "cell": {"a": 7.759, "c": 10.885}, "sites": [["Cs", "1a", 0, 0, 0], ["Cs", "2d", "1/3", "2/3", 0.2745], ["Rb", "1b", 0, 0, 0.5], ["Mn", "2d", "1/3", "2/3", 0.8475], ["Br", "3e", 0.5, 0, 0], ["Br", "6i", 0.1746, 0.8254, 0.7215]]}}, "notes_on_the_results": {"notes": ["Through its 6 Br, Mn shares corners with 3 Mn (Mn–Br–Mn 180°). That count leaves out Cs and Rb.", "The RbBr in the mixture lies 3 meV per atom below its usual form, which is in space group Fm-3m (COD 9009737).", "The magnetic order is undecided, since the lowest states are too close to rank with confidence.", "Occupations of the d shells' natural orbitals, out of 1 for each spin, with U = 1.7 eV on Mn: Mn, majority 1.00 × 3, 0.94 × 2 and minority 0.13 × 2, 0.04 × 2, 0.03.", "The electrons with a U may settle in several states, and this is the lowest that a search found in this cell.", "Its Fermi level lies about 0.2 eV below a gap of about 3.1 eV, with 1 hole between them for every 15 atoms.", "The crystal comes out as a metal with its U, which suits insulators: a U favours moments, and an order of charges or orbitals that would open a gap can be missed."]}, "run_times": {"relaxation_and_ground_state": ["The learned potential PET-OMat, first guess at the structure, which DFT may not use (15 atoms): 10 s on 4 vCPUs (Intel Xeon).", "r²SCAN+U+rVV10 single point, 4 runs (15 atoms, 18 k-points, spin-polarised): from 13 s (light settings) to 17 s on 4 vCPUs (Intel Xeon), summing to 60 s.", "r²SCAN+U+rVV10 single point, 11 runs (spin-polarised, light settings): from 10 s (15 atoms, 75 k-points) to 83 s (60 atoms, 48 k-points) on 16 vCPUs (Intel Xeon), summing to 4.8 min.", "r²SCAN+U+rVV10 search for the lowest filling of the orbitals, 2 runs (15 atoms, 9 k-points, spin-polarised, light settings): 19 to 20 s each on 4 vCPUs (Intel Xeon).", "r²SCAN+U+rVV10 relaxation, 4 runs (spin-polarised): from 10 s (15 atoms, 240 k-points, 2 steps) to 47 s (30 atoms, 144 k-points, 2 steps) on 16 vCPUs, summing to 1.7 min.", "r²SCAN+U+rVV10 single point with band energies, 2 runs (15 atoms, 288 k-points, spin-polarised): 36 s (bands at 7 k-points) and 48 s (bands at 68 k-points) on 16 vCPUs (Intel Xeon).", "Together these used 2.2 vCPU-hours."]}}